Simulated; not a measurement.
{"title": "A matched pair for the selective deposition of Ru: RuCp₂, with Si(nPr)(OMe)₃ as the inhibitor, on Ru(0001) and on SiOCH", "precursor": "RuCp₂ [bis(cyclopentadienyl)ruthenium]", "inhibitor": "Si(nPr)(OMe)₃ [trimethoxy(propyl)silane]", "co-reactant": "H₂ [hydrogen]", "series": ["Selective deposition: each precursor, after Si(nPr)(OMe)₃ [trimethoxy(propyl)silane], on two surfaces. The first is bare Ru(0001), and the second is methylated amorphous SiO₂ (a model of SiOCH), with 2.8 Si–CH₃ and 1.4 OH per nm²", "Selective deposition: RuCp₂ [bis(cyclopentadienyl)ruthenium], after each inhibitor, on two surfaces. The first is bare Ru(0001), and the second is methylated amorphous SiO₂ (a model of SiOCH), with 2.8 Si–CH₃ and 1.4 OH per nm²"], "method": "Plane-wave PAW DFT, on periodic slabs. Learned potentials quenched any glass and proposed the poses and paths, and r²SCAN+rVV10 refined the lowest, so it gives the structures, bond lengths and charges. The other functionals' energies are single points on those structures, with hybrids only where the slab has a gap. A lower pose or path may exist, and only a few sorts of first reaction were searched. On a layer those were up to three sorts at what is left of the surface, and one attack on the inhibitor.", "known_errors": "Such calculations failed our test of whether they predict a measured selectivity. A kinetic rule, which we fixed beforehand, turned their energies into a call of growth on one surface, on the other, or with no selectivity. It was right for 22 of 50 published cases (44%), where always saying “no selectivity” is right for 25. Of the 25 selective cases it got 6 and had 3 backwards, and it called 9 of the other 25 selective. Where all the functionals agreed it was right for 19 of 38. On 24 further cases it got 11, as does that same guess. This tests the slabs, the energies and that rule together, and says nothing of any one energy's accuracy. The simpler comparisons of rates that are given here weren't tested themselves, and neither they nor the methods' agreement should be read as a forecast of whether or where a film grows. Each surface is one small, ideal patch, which is taken to stay as it is. A rate is that of the most reactive site that was found, however scarce, so a face with few such sites can seem as reactive as one with many. Steps, grain boundaries, dirt, later reactions, the precursor's decomposition in the gas and the growth of nuclei are left out, so a ratio of first steps' rates isn't a film's selectivity. This method's transition states missed our check against measurements: r²SCAN+rVV10 put 18 of 19, mostly of small molecules on silicon and metals, lower against the gas than experiments do, and was off by 0.38 eV on average (76% of their mean size, or 3.7 decades in a rate at 250 °C), and rev-vdW-DF2 by 0.30 eV (59%). A second check judged r²SCAN+rVV10's mean errors by pass marks that we fixed beforehand. Its measurements are mostly of small molecules, and its desorptions mostly of weakly bound ones, near 200 K. The 55 free-energy barriers to desorption from metals were 22% off, mostly too high, which passes, but is no better than guessing one value for all (rev-vdW-DF2 was 30% off, mostly too low, and misses). Without Au and Ag r²SCAN+rVV10's error is 32%, which would miss. The 31 on bare oxides and graphite were 18% off, which passes (rev-vdW-DF2 was 29% off, and misses). The 20 prefactors of desorption were 1.5 decades off, mostly too high, which only just passes, but is no better than guessing one value for all. The 16 free-energy barriers to a first reaction on metals were 26% off, mostly too low, which misses (rev-vdW-DF2 was 26% off, mostly too low, and misses). The 14 free-energy barriers to a layer's decomposition on metals were 51% off, mostly too high, which misses, and is no better than guessing one value for all (rev-vdW-DF2 was 50% off, and misses). The worst was four times too high, in a perfect layer that left its fragments no free site, and 3 more layers gave no value. The 10 chances that a precursor reacts at a collision were 4.2 decades off, too high in 8, which misses, and is no better than guessing one value for all (rev-vdW-DF2 was 4.0 decades off, too high in 8, and misses). About half of those references are our estimates from the dose that saturates a face, whereas the calculation is for its best site. The 12 chances that H₂ or CH₄ reacts at a collision with a metal were 1.6 decades off, too high in 12, which passes (rev-vdW-DF2 was 1.0 decades off, too high in 10, and passes). The 43 full layers' densities were 27% off, which misses. On metals the outcome was right for 42 of 43 molecules that react on heating, and 18 of 27 that leave whole, which misses. Another 5 of its slowest cases hadn't ended. No rate was checked for a precursor of Mo, Ru or Hf, on a native oxide, or for any precursor on a layer. The SiOCH slab may not be in its lowest form. ", "definitions": "Energies are electronic ones, in eV, with no zero-point term. A binding energy, a top and a reaction energy count from the surface and the molecule apart, and are negative where they lie lower. A reaction's top is its highest saddle, or what stands in for one, and its products may lie higher still. Its barrier is that top above the whole molecule's bound state, as it's given. No barrier was searched between that state and the gas or a path's start, so the desorption barrier is taken as the binding's size. A reaction's values are those of the site where its path was followed, and its product may lie lower at another. A table of the fastest reaction's rates takes each method's own fastest at each temperature. But on a layer each reaction's way in from the gas was followed too, and gives the top where it's the harder step. A layer's loss counts from the intact layer, with any co-reactant apart. It's that of one of the better-held molecules, so a weaker one may go sooner, and the last ones later. A method that has no value for it is given r²SCAN+rVV10's in the fates. Those and the uptakes are a freshly dosed layer's, before any co-reactant. A star marks what is bound to the surface, and ·H a molecule or ligand that has taken up a hydrogen.", "rates": {"about": "Rates are by transition-state theory, from each named method's energies on r²SCAN+rVV10's structures, with a value for each temperature. The spread is the range of the methods' logarithms. rev-vdW-DF2 and optB88-vdW are close kin, so their agreement shows little. Gases are ideal, with their translation, rigid rotation, symmetry number and spin. Calculated vibrations are r²SCAN+rVV10's harmonic ones, of the whole molecule and of the surface's light atoms that it engages. A small imaginary one counts as real, and any under 50 cm⁻¹ is raised to that. Estimated vibrations come from a rule of ours, which turns a gas's rigid motions into soft vibrations and is fitted to calculated ones, so their prefactors are only typical ones. On 919 calculated states, most of them outside that fit, it misses the free energy's thermal part by 12% on average (about 13-fold in a rate at 280 °C), and by far more with bulky ligands, so it's shifted to match a like calculated state where there is one. For a bulky precursor that is bonded or reacting on an insulator's layer, that shift instead comes from fits of ours to how tightly its structure is held, made on about 4,000 calculated states. With each face left out in turn, they miss those states' thermal part by 5% on average (about threefold in a rate at 250 °C). They're less sure in the most crowded states, and at a top that is no saddle. On a conductor's layer the same fits are used, and are less sure, since they were made on insulators. They're corrected there by half of their mean miss on the clean face, for that precursor or else for others. Every site is taken to cover 0.2 nm², to match the calculated one, to ignore its neighbours and to trap each molecule that strikes it while it's empty. Desorption follows from that by detailed balance. “At once” marks a constant over kT/h, about 10¹³ s⁻¹, where this theory fails and no spread is given. A reaction's rate is how fast an unreacted site is converted for good, if that were its only reaction. A product can fall back until its by-product leaves, or until a further step uses it up, which is assumed to take a second. Only the time that a site spends unreacted is counted, so a rate can exceed that step's. A layer's group that leaves as a molecule counts as lost only once it's in the gas. An H atom that splits off an arriving molecule on a metal is assumed not to return. The rate includes the wait for a molecule, so it can't exceed the collisions, and methods that all reach that limit may still differ on the barrier. Tunnelling, other conformers and a weakly bound molecule's free gliding are left out, so the spread isn't the whole error. These are single steps on an ideal face, and not rates of growth.", "celsius": [150, 250, 350], "pressures_Pa": {"precursor": 10, "inhibitor": 100, "co-reactant": 100}}, "surfaces": {"Ru(0001)": {"is": "bare Ru(0001)", "work_function_eV": {"r²SCAN+rVV10": 5.15}}, "SiOCH": {"is": "methylated amorphous SiO₂ (a model of SiOCH), with 2.8 Si–CH₃ and 1.4 OH per nm²", "note": "This is one patch of 1.5 nm² of one glass, whose sites differ from each other and from other patches'. It has strained small rings, and hollows about 5 Å deep. Its methyls are all on top, where a real low-k film also has them inside, and often pores.", "slab's_band_edges_from_the_vacuum_eV": {"r²SCAN+rVV10": {"highest_filled": -7.73, "lowest_empty": -1.43}, "HSE06-D3(BJ)": {"highest_filled": -8.57, "lowest_empty": -1.24}}}}, "precursor_on_the_clean_surfaces": {"Ru(0001)": {"cell": "1.01 nm², 64 atoms before the gas, 3×3 k-points and 510 eV", "doubts": ["Some of these results are doubtful; see the notes after them."], "whole_molecule": {"shortest_distances_Å": {"its Ru to the face's Ru": 2.47, "its C to the face's Ru": 2.13}, "its_most_stretched_bond": "Ru–C, by 111%", "bader_charge_of_the_bound_molecule_e": -0.47, "binding_energy_eV": {"r²SCAN+rVV10": -2.71, "rev-vdW-DF2": -2.33, "optB88-vdW": -2.21, "spread": "0.50 eV (18%)"}, "vibrations": "calculated"}, "fastest_reaction_by_r²SCAN+rVV10_at_250_C": {"equation": "RuCp₂ → C₁₀H₉Ru* + H*, by C–H scission", "doubts": ["Some of these results are doubtful; see the notes after them."], "sort": "scission of one of its C–H bonds", "lengths_at_its_top_Å": {"C–H, parting": 1.55}, "bader_charge_of_the_gas's_atoms_at_its_end_e": -0.76, "vibrations": "calculated", "log10_prefactor_per_second_at_250_C": 12.5, "notes_on_the_results": {"doubts": ["By r²SCAN+rVV10 at 250 °C its H could return within a second, so its rate holds only if that H is carried off."]}}, "notes_on_the_results": {"doubts": ["The bound molecule comes within 2.9 Å of its periodic image, so its energy includes that contact.", "The bound molecule has a bond far longer than in the gas (Ru–C, by 111%), so it's only loosely called whole. Its binding, and the barriers that count from it, are those of a molecule that has already opened or partly come apart."]}}}, "inhibitor_on_the_clean_surfaces": {"Ru(0001)": {"cell": "1.01 nm², 64 atoms before the gas, 3×3 k-points and 540 eV", "whole_molecule": {"shortest_distances_Å": {"its O to the face's Ru": 2.26}, "bader_charge_of_the_bound_molecule_e": -0.05, "binding_energy_eV": {"r²SCAN+rVV10": -1.86, "rev-vdW-DF2": -1.43, "optB88-vdW": -1.58, "spread": "0.43 eV (23%)"}, "vibrations": "calculated", "desorption": {"log10_prefactor_per_second_at_250_C": 20.2, "log10_rate_constant_per_second": {"r²SCAN+rVV10": [-1.2, 2.9, 5.6], "rev-vdW-DF2": [3.9, 7.0, 9.1], "optB88-vdW": [2.1, 5.6, 7.9], "spread": [5.1, 4.1, 3.5]}}}, "fastest_reaction_by_r²SCAN+rVV10_at_250_C": {"equation": "Si(nPr)(OMe)₃ → C₆H₁₅O₃Si* + H*, by C–H scission", "doubts": ["Some of these results are doubtful; see the notes after them."], "sort": "scission of one of its C–H bonds", "lengths_at_its_top_Å": {"C–H, parting": 1.5}, "bader_charge_of_the_gas's_atoms_at_its_end_e": -0.64, "reaction_energy_eV": {"r²SCAN+rVV10": -2.33, "rev-vdW-DF2": -1.81, "optB88-vdW": -1.79, "spread": "0.54 eV (23%)"}, "vibrations": "calculated and estimated", "log10_prefactor_per_second_at_250_C": 11.0, "notes_on_the_results": {"doubts": ["By r²SCAN+rVV10 at 250 °C its H could return within a second, so its rate holds only if that H is carried off.", "Its reaction energy is that of a lower form of the product, to which no way was calculated."]}}, "other_reactions": [{"equation": "Si(nPr)(OMe)₃ → Si(nPr)(OMe)₂* + OMe*", "doubts": ["Some of these results are doubtful; see the notes after them."], "r²SCAN+rVV10": {"reaction_energy_eV": -2.34}, "notes_on_the_results": {"doubts": ["At 250 °C its product mostly falls back.", "Its reaction energy is that of a lower form of the product, to which no way was calculated."]}}]}, "SiOCH": {"whole_molecule": {"shortest_distances_Å": {"its O to the face's H": 1.65}, "bader_charge_of_the_bound_molecule_e": 0.04, "binding_energy_eV": {"r²SCAN+rVV10": -1.0, "rev-vdW-DF2": -0.93, "optB88-vdW": -1.26, "HSE06-D3(BJ)": -1.11, "ωB97M-V": -1.05, "spread": "0.33 eV (33%)"}, "vibrations": "calculated", "desorption": {"log10_prefactor_per_second_at_250_C": 19.6, "log10_rate_constant_per_second": {"r²SCAN+rVV10": [9.0, 11.0, 12.4], "rev-vdW-DF2": [9.8, 11.7, 12.9], "optB88-vdW": [5.8, 8.5, 10.3], "HSE06-D3(BJ)": [7.6, 9.9, 11.5], "ωB97M-V": [8.3, 10.5, 12.0], "spread": [4.0, 3.2, 2.6]}}}, "fastest_reaction_by_r²SCAN+rVV10_at_250_C": {"equation": "O–H* + Si(nPr)(OMe)₃ → O–Si(nPr)(OMe)₂* + MeOH", "doubts": ["Some of these results are doubtful; see the notes after them."], "sort": "exchange of its OMe with the face's O–H", "lengths_at_its_top_Å": {"O–H, parting": 1.46, "Si–O, parting": 1.82, "H–O, forming": 1.04, "Si–O, forming": 2.11}, "reaction_energy_with_the_by_product_in_the_gas_eV": {"r²SCAN+rVV10": -0.67, "rev-vdW-DF2": -0.62, "optB88-vdW": -0.88, "HSE06-D3(BJ)": -0.86, "ωB97M-V": -0.77, "spread": "0.26 eV (39%)"}, "desorption_barrier_of_the_by_product_eV": {"r²SCAN+rVV10": 0.34, "rev-vdW-DF2": 0.3, "optB88-vdW": 0.4, "HSE06-D3(BJ)": 0.33, "ωB97M-V": 0.34, "spread": "0.10 eV (29%)"}, "vibrations": "calculated", "log10_prefactor_per_second_at_250_C": 10.7, "notes_on_the_results": {"doubts": ["One of its bonds parts where no saddle was located, so its saddle is that of another stage."]}}}}, "inhibitor_layers": {"Ru(0001)": {"form": "a layer of SiC₆H₁₅O₃ from Si(nPr)(OMe)₃, held by C–Ru and O–Ru bonds (Si(nPr)(OMe)₃ → SiC₆H₁₅O₃* + ½ H₂)", "molecules_in_the_cell": 3, "molecules_per_nm2": 1.9, "height_Å": 6.3, "bonds_to_the_face": {"C–Ru": {"for_each_molecule": 1.0, "mean_Å": 2.18}, "O–Ru": {"for_each_molecule": 2.0, "mean_Å": 2.29}}, "share_of_the_face_hidden_from_above": 0.91, "widest_opening_from_above_Å": 1.5, "widest_opening_with_one_missing_Å": 5.5, "energy_of_adding_the_first_eV": {"r²SCAN+rVV10": -1.76, "rev-vdW-DF2": -1.34, "optB88-vdW": -1.39, "spread": "0.42 eV (24%)"}, "loss_by_heat": {"equation": "C₆H₁₅O₃Si* → C₆H₁₄O₃Si + H*", "doubts": ["Some of these results are doubtful; see the notes after them."], "note": "In r²SCAN+rVV10 its top is crossed far faster than this, and the rate is set by the escape of what leaves.", "reaction_energy_with_the_by_product_adsorbed_eV": {"r²SCAN+rVV10": -0.1, "rev-vdW-DF2": -0.06, "optB88-vdW": 0.03, "spread": "0.13 eV (130%)"}, "reaction_energy_with_the_by_product_in_the_gas_eV": {"r²SCAN+rVV10": 2.07, "rev-vdW-DF2": 1.68, "optB88-vdW": 1.92, "spread": "0.39 eV (19%)"}, "vibrations": "calculated", "log10_rate_per_molecule_per_second": {"r²SCAN+rVV10": [-3.8, 1.1, 4.4], "rev-vdW-DF2": [1.3, 5.2, 7.8], "optB88-vdW": [-0.5, 3.7, 6.5], "spread": [5.1, 4.1, 3.4]}, "notes_on_the_results": {"doubts": ["The layer is crowded, in that its weakest molecule gains 0.7 eV less than a lone one in r²SCAN+rVV10. Any one molecule's loss can relieve that, so a fast loss may only thin the layer.", "Its molecules also rest on the face by a fully bonded N, O or S. Scissions at that atom weren't searched, so the layer may go far sooner than this."]}}}, "SiOCH": {"form": "a layer of SiC₅H₁₃O₂ from Si(nPr)(OMe)₃, held by Si–O bonds, in place of some of the face's H (Si(nPr)(OMe)₃ + H* → SiC₅H₁₃O₂* + CH₄O)", "doubts": ["Some of these results are doubtful; see the notes after them."], "molecules_in_the_cell": 1, "molecules_per_nm2": 0.7, "height_Å": 3.7, "bonds_to_the_face": {"Si–O": {"for_each_molecule": 1.0, "mean_Å": 1.63}}, "share_of_the_face_hidden_from_above": 0.32, "widest_opening_from_above_Å": 8.2, "face's_protons_left_in_the_cell": {"O–H": 1}, "energy_of_adding_the_first_eV": {"r²SCAN+rVV10": -0.73, "rev-vdW-DF2": -0.69, "optB88-vdW": -0.93, "HSE06-D3(BJ)": -0.88, "ωB97M-V": -0.81, "spread": "0.24 eV (33%)"}, "notes_on_the_results": {"doubts": ["By r²SCAN+rVV10 this form wouldn't be taken up in 100 s at 100 Pa and then stay for a second, between 100 and 300 °C, so the layer may not form.", "The layer that we call full hides 32% of the face, not counting the face's own groups, and has an opening 8.2 Å wide. Molecules in another form might fill that."]}}}, "precursor_on_a_full_layer": {"Ru(0001)": {"note": "These take the layer as given, though r²SCAN+rVV10 doesn't show it to stay at 250 or 350 °C.", "cell": "1.57 nm², with 175 atoms in the slab and its layer, 2×2 k-points and a cutoff of 540 eV", "whole_molecule": {"shortest_distances_Å": {"its Ru to an inhibitor's H": 3.02}, "height_of_its_Ru_above_the_undisturbed_layer's_highest_heavy_atom_Å": 1.4, "bader_charge_of_the_bound_molecule_e": 0.01, "binding_energy_eV": {"r²SCAN+rVV10": -0.73, "rev-vdW-DF2": -0.62, "optB88-vdW": -0.86, "spread": "0.24 eV (33%)"}, "vibrations": "estimated", "desorption": {"log10_prefactor_per_second_at_250_C": 16.3, "log10_rate_constant_per_second": {"r²SCAN+rVV10": [8.9, 10.3, 11.3], "rev-vdW-DF2": [10.2, 11.4, 12.2], "optB88-vdW": [7.3, 9.1, 10.2], "spread": [2.9, 2.3, 2.0]}}}, "fastest_reaction_by_r²SCAN+rVV10_at_250_C": {"equation": "RuCp₂ → C₁₀H₉Ru* + H*, by C–H scission", "doubts": ["Some of these results are doubtful; see the notes after them."], "sort": "scission of one of its C–H bonds", "lengths_at_its_top_Å": {"C–H, parting": 1.55}, "reaction_energy_eV": {"r²SCAN+rVV10": -0.39, "rev-vdW-DF2": -0.02, "optB88-vdW": -0.13, "spread": "0.37 eV (95%)"}, "vibrations": "estimated", "log10_prefactor_per_second_at_250_C": 11.2, "notes_on_the_results": {"doubts": ["By r²SCAN+rVV10 at 250 °C its H could return within a second, so its rate holds only if that H is carried off.", "The search moved inhibitors by up to 2.8 Å across the face, and the energies include that. No barrier to those moves was calculated, so the layer may block more than this shows."]}}}, "SiOCH": "It wasn't calculated, since this layer isn't shown to stay at any of these temperatures, by any of the methods."}, "precursor_on_a_layer_with_one_molecule_missing": {"Ru(0001)": {"note": "These take the layer as given, though r²SCAN+rVV10 doesn't show it to stay at 250 or 350 °C.", "cell": "1.57 nm², with 150 atoms in the slab and its layer, 2×2 k-points and a cutoff of 540 eV", "doubts": ["Some of these results are doubtful; see the notes after them."], "not_searched": ["No further reaction was searched, since in the learned potential the precursor reacts freely with the face itself."], "whole_molecule": {"shortest_distances_Å": {"its H to the face's Ru": 2.97}, "height_of_its_Ru_above_the_undisturbed_layer's_highest_heavy_atom_Å": -0.6, "bader_charge_of_the_bound_molecule_e": -0.09, "binding_energy_eV": {"r²SCAN+rVV10": -1.04, "rev-vdW-DF2": -0.9, "optB88-vdW": -1.16, "spread": "0.26 eV (25%)"}, "vibrations": "estimated", "desorption": {"log10_prefactor_per_second_at_250_C": 16.3, "log10_rate_constant_per_second": {"r²SCAN+rVV10": [5.2, 7.4, 8.8], "rev-vdW-DF2": [6.9, 8.7, 9.9], "optB88-vdW": [3.9, 6.3, 7.8], "spread": [3.0, 2.4, 2.1]}}}, "notes_on_the_results": {"doubts": ["The whole precursor also has a lower state between the inhibitors. In r²SCAN+rVV10 it lies at -1.58 eV from the gas, and a held structure on that way in at -0.55. The rates don't wait in it, and so may be too high where it's cool."]}}, "SiOCH": "It wasn't calculated, since this layer isn't shown to stay at any of these temperatures, by any of the methods."}, "comparison": {"about": "These are calculated steps on ideal slabs, and no forecast of whether or where a film grows, even where the methods agree. A rule that we built on such steps called 22 of 50 published cases of selective deposition rightly (44%), where always saying “no selectivity” gets 25. What follows comes from the same states as the rates above. The precursor's uptake is how often an empty site gains it for at least a second. Where the bound molecule stays that long, every collision is assumed to count, less any that a calculated saddle before that state turns back. Otherwise it's the collisions times the chance of its likeliest reaction that leaves its central atom there. It has a range where a product can fall back or carry that atom off, or where the whole molecule, if it ignored its neighbours, would fill most sites but leaves within a second, as the further step that uses that state up takes a second or no time. Where r²SCAN+rVV10 has a by-product leave within that second, its calculated exit is the further step, and gives no range. By our own criterion the inhibitor stays where a lone molecule takes the layer's form within 100 s at 100 Pa, and then can't return to the gas within a second. A form that loses an H to a metal, or an acidic one to a bare metallic nitride's N or a metal's adsorbed O (whose hop to the metal is assumed), stays instead unless it's over 0.2 eV uphill in free energy, with that H adsorbed or gone as H₂ at 0.1 Pa, and always where we lack the H's energy. The layer is then taken to be complete, unless heat removes one of its molecules, or takes one over the top of a scission on a metal (other than a β hydrogen's), within a second, which may only thin it, and the precursor then has no rate. Nor has it where a form that wouldn't last crosses such a top, or loses one of two fragments other than H, sooner than it returns to the gas. Otherwise, where no form stays the surface is taken to be clean, though a few molecules may still break there, and where only another form does, whose layer wasn't calculated, the precursor has no rate. A layer is full by our own cut-off on what a further molecule gains, and a missing molecule's site is as it was before the inhibitor came. Further bonds, cross-links and reactions of a molecule's leftover ligands are left out, and only a few sorts of loss were searched. A form that has given off a by-product is assumed not to return, though on a hydroxylated oxide it might, by taking a neighbouring OH's proton.", "the_inhibitor's_fate": {"Ru(0001)": {"note": "These leave out a possible way of decomposing, which wasn't searched.", "r²SCAN+rVV10": ["stays but loses a further H", "thins or decomposes", "thins or decomposes"], "rev-vdW-DF2": ["thins or decomposes", "thins or decomposes", "thins or decomposes"], "optB88-vdW": ["stays but loses a further H", "thins or decomposes", "thins or decomposes"]}, "SiOCH": {"r²SCAN+rVV10": ["reacts too slowly to stay", "reacts too slowly to stay", "reacts too slowly to stay"], "rev-vdW-DF2": ["reacts too slowly to stay", "reacts too slowly to stay", "reacts too slowly to stay"], "optB88-vdW": ["reacts too slowly to stay", "reacts too slowly to stay", "reacts too slowly to stay"], "HSE06-D3(BJ)": ["reacts too slowly to stay", "reacts too slowly to stay", "reacts too slowly to stay"], "ωB97M-V": ["reacts too slowly to stay", "reacts too slowly to stay", "reacts too slowly to stay"]}}, "log10_of_the_precursor's_uptake_on_Ru(0001)_over_that_on_SiOCH": {"without the inhibitor": {"r²SCAN+rVV10": [23.9, 19.2, 16.1], "rev-vdW-DF2": [22.7, 18.3, 15.5], "optB88-vdW": [19.1, 15.3, 12.9], "spread": [4.8, 3.9, 3.2]}}, "at_250_C": {"the inhibitor": "By r²SCAN+rVV10, on Ru(0001) the inhibitor thins or decomposes, and on SiOCH it reacts too slowly to stay. On Ru(0001) heat removes a better-held molecule of the layer in about 10^-1 s (C₆H₁₅O₃Si* → C₆H₁₄O₃Si + H*, +2.1 eV), which may only thin it, as it's crowded. What that leaves can differ from the calculated gap.", "without the inhibitor": "By r²SCAN+rVV10, on Ru(0001) the precursor binds by 2.7 eV and stays, and is assumed to be taken up at every collision, which is an upper limit, as any barrier on its way in is left out. On Ru(0001) its bound state already has a bond far longer than in the gas, and so is partly reacted. On SiOCH the precursor is taken up by reacting (O–H* + RuCp₂ → O–Ru(C₅H₅)* + CpH), at under 10^-10 s⁻¹. On SiOCH that reaction may have an easier way than the one that is given, so the rate may be too low. Its calculated uptake is at least tenfold faster on Ru(0001) by all 3 methods."}}}